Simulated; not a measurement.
{"formula": "Cs2HgAlBr5", "space_group": "I4mm", "property": "spin–orbit splittings at the band edges", "method": {"name": "r²SCAN with spin–orbit coupling", "program": "dft", "known_error": "In our tests on 11 semiconductors with no atom heavier than tellurium, r²SCAN's split-off energies were typically 5% under the measured ones (in Carrier and Wei, arXiv:cond-mat/0403409), while its gaps are usually too narrow, and its spin splittings have had only one test against measurement (Sakano et al., arXiv:1205.3005)."}, "notes": ["The bands, and so the gap, were made self-consistent with spin–orbit coupling, with no atom moved.", "Coordinates of k are in the reciprocal axes of the conventional cell.", "The remaining notes are on the crystal's structure and ground state.", "The gap of a halide in r²SCAN+rVV10 is typically 25 to 35% too narrow, by our tests.", "With spin–orbit coupling a gap in r²SCAN+rVV10 is usually too narrow, so it needn't be nearer the real one than the gap without."], "values": {"r²SCAN_gap_without_the_coupling_eV": 3.65, "r²SCAN_gap_with_the_coupling_eV": 3.49, "valence_top_at": "near k = (0.69, 0.31, 0)", "conduction_bottom_at": "near k = (0.12, 0, 1)", "valence_spin_splitting_meV": 67, "conduction_spin_splitting_meV": 140, "conduction_spin_splitting_coefficient_α_eV_Å": 0.69}, "structure": {"cell": {"a": 7.787, "c": 9.994}, "sites": [["Cs", "4b", 0, 0.5, 0], ["Hg", "2a", 0, 0, 0.0641], ["Al", "2a", 0, 0, 0.7072], ["Br", "2a", 0, 0, 0.4724], ["Br", "8c", 0.22, 0.22, 0.7543]], "relaxed_in": "r²SCAN+rVV10", "starting_structure": "a calculated one from the Alexandria database"}, "ground_state": {"method": "r²SCAN+rVV10", "program": "dft", "energy_above_hull_meV_per_atom": 44, "magnetic_order": "none"}, "notes_on_the_results": {"notes": ["Without the coupling, neither edge is a threefold level that lies clear of the other bands, so no split-off energy is given.", "Spins at the valence edge: the band's two branches lie 67 meV apart. The edge is a valley away from the k-points at which time reversal makes them meet, so it has no linear coefficient. Of such points the band comes nearest to the edge at the zone-boundary point k = (0.5, 0.5, 0), 40 meV lower, near which its branches part by 2αk, with α of 0.20 eV Å along [1 −1 0] and next to nothing across it.", "Spins at the conduction edge: the band's two branches lie 137 meV apart. The edge lies 0.101 Å⁻¹ from the zone-boundary point k = (0, 0, 1), where time reversal makes them meet, and 39 meV lower than the band there. Near that point they part by 2αk, with a linear coefficient α of 0.69 eV Å across [0 0 1] and next to nothing along it. The spins circle round the point at right angles to k, in Rashba's pattern. Their component along any one axis makes up at most 50% of their squared length, with each direction of k weighted by its splitting squared. Rashba's pattern makes up 100% of the spins' squared length, with the same weights."]}, "run_times": {"this_property": ["r²SCAN single point, 2 runs (9 atoms): 8 s (3×3×3 k-mesh) and 12 s (5×5×5 k-mesh) on 4 vCPUs (Intel Xeon).", "r²SCAN single point with band energies, 2 runs (9 atoms, 3×3×3 k-mesh): 12 s (bands at 15 k-points) and 19 s (bands at 39 k-points) on 4 vCPUs (Intel Xeon).", "r²SCAN+SOC single point with band energies (9 atoms, 3×3×3 k-mesh, with a search for the band edges over many further k-points): 27 s on 16 vCPUs (Intel Xeon).", "Together these used 11 vCPU-minutes."]}}